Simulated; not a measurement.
{"formula": "Sr2In2Al", "space_group": "C2/m", "property": "Bader charges", "method": {"name": "r²SCAN, with Bader's analysis of the density", "program": "our DFT code", "known_error": "In our tests on over 100 crystals, our DFT code's and VASP's mean charges of an element differed by 0.01 e in the median, and by about 0.3 e at most, in perchlorates, where our DFT code's match a calculation with all the electrons."}, "notes": ["Sites are numbered by element in the order of the structure's list, and are given only where an element's atoms differ by 0.05 e or more.", "A Bader charge is not an oxidation state: in a salt it's usually smaller, and in an alloy it also counts how the atoms share the space.", "Our own script averages the atoms' charges, and gives any maximum of the density on a bond between two like atoms of a non-metal or metalloid to those atoms.", "Electrons between the atoms, as in an electride, count as an atom's unless the density has a maximum there."], "structure": {"cell": {"a": 11.994, "b": 4.831, "c": 12.054, "beta": 117.94}, "sites": [["Sr", "4i", 0.0074, 0, 0.334], ["Sr", "4i", 0.1893, 0, 0.11], ["In", "4i", 0.3505, 0, 0.4453], ["In", "4i", 0.4833, 0, 0.1176], ["Al", "4i", 0.2846, 0, 0.6546]], "relaxed_in": "r²SCAN", "starting_structure": "a calculated one from the Alexandria database"}, "values": {"mean_charges_e": {"Sr": 1.31, "In": -1.24, "Al": -0.15}, "charges_of_unlike_sites_e": {"In1": -1.02, "In2": -1.46}, "mean_basin_volumes_Å3": {"Sr": 22.4, "In": 41.6, "Al": 26.3}}, "ground_state": {"method": "r²SCAN", "program": "our DFT code", "energy_above_hull_meV_per_atom": 9, "magnetic_order": "none"}, "run_times": {"this_property": ["Our DFT code, r²SCAN single point with Bader charges (10 atoms, 300 k-points): 14 s on 16 vCPUs (AMD EPYC)."]}}